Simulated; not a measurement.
{"film": "amorphous Ga₂O₃", "defect": "one added H", "method": "Plane-wave PAW DFT in VASP 6.6.1, with the potentials In_d, Ga_d_GW, Zn, O and H, at 450 eV, in a periodic amorphous cell of about 72 metal atoms, made self-consistent at the one k-point (¼, ¼, ¼). Each run begins with a rough one in PBEsol, which in a charged cell gives a BRMIX warning, as it starts from neutral atoms. Every run is a single point at a structure that r²SCAN relaxed in our DFT code, in a cell that a learned potential had quenched. A defect's structure is a minimum from a search about one site. It needn't be the lowest there, nor its charge the stable one. The cell has one defect for about 100 O, and a uniform background cancels any charge. Its O are matched to the perfect film's by the least movement, which also names any vacant site, and a distance from the defect is from the nearest of that site and its H. r²SCAN and LAK are meta-GGAs, and HSE06 is a screened hybrid. A shift is a core electron's binding energy, as XPS sees it, less its element's mean in the perfect cell. An initial-state shift has no hole, and is that of the depth of r²SCAN's 1s level, for the metals too. A shift with the hole comes from the cost in total energy of taking an electron from one atom's O 1s, In 3d, Ga 2p or Zn 2p shell and out of the cell, while the valence electrons relax, without spin, and the atoms and the other core electrons are held. That cost less the 1s level's depth is set against its mean over eight O, or two atoms of that metal, drawn at random from the perfect cell, and the difference is added to the initial-state shift. A defect's cell is aligned with the perfect one on the levels of the half of the atoms that lie furthest from the defect. The atoms described are any hydroxyl's O, the nearest metal to any H on metal and, where electrons are trapped, the nearby metal or pair of metals whose spheres gain most s electrons in r²SCAN. Beside an H, those must also match the metals that hold the electrons in our DFT code. If that leaves no O or no metal, the most changed one is added, which is that within 4 Å whose 1s level the defect moves most, up or down. In, Ga and Zn count as bonded to O within 2.65, 2.35 and 2.5 Å, and to H within 2.45, 2.2 and 2.25, and H to O within 1.3.", "film's_making": "The film is modelled by 8 cubic, periodic and stoichiometric cells of 180 atoms, with no surface and no hydrogen of their own. A learned potential cooled each from a melt, at 10 K/ps from 1,900 to 700 K, at no pressure. r²SCAN relaxed the cells to zero pressure, though a cube keeps a shear stress of about 1 GPa, and aged them: it put a vacancy (neutral, and +2) or a proton at each O, or a hydride beside each metal atom, relaxed, undid that and relaxed again, and kept any form that was over 0.04 eV lower with no O–O or metal–metal bond. A wider search can still find lower ones. A sputtered or ALD film isn't made so, and its structure may differ.", "known_errors": "An initial-state shift can have the wrong sign beside a defect: in our first 450 or so defects, r²SCAN's hole added 0.4 to 1.0 eV at a hydroxyl, and took 0.3 to 1.0 eV from a metal with trapped electrons, 0.2 ± 0.1 from a hydride's metal and 0.1 ± 0.2 from an O beside a vacancy. Beside a charged defect that was alone, with no free carriers, the shifts would be roughly 0.2 eV higher for each positive charge and lower for each negative one, which can be 100% of them, and that isn't added. The few drawn atoms leave the zero of the shifts with a hole unsure by about 0.04 eV, or 8% of a shift of 0.5 eV. In five defects' cells, a cutoff of 600 eV or four k-points moved r²SCAN's shifts by at most 0.01 eV, or 2% of their mean size. Between gases, such shifts were within about 5% of those of PySCF with all electrons, though each metal had only two or three gases. No larger cell was tried, and no second code has repeated a film.", "lab_check": "Against hydroxyls' measured O 1s shifts in eight crystalline hydroxides and oxyhydroxides, r²SCAN's were 14% (0.16 eV) off on average, mostly too small, which passes our bar of 25%. LAK's and HSE06's were 12% off. In amorphous InGaZnO₄, ZnGa₂O₄ and ZnAl₂O₄, seven separations of O 1s from a metal's line, less the same in that metal's own oxide, were 92% (0.23 eV) off in r²SCAN, which misses that bar, though the sources themselves scatter by 0.1 to 0.3 eV. The shifts of metal–metal bonds in GaSe and InSe had the right sign and were 33% too small, but are too few for a test. No shift at a vacancy or a hydride was checked.", "series": "XPS shifts: added H atoms in amorphous Ga₂O₃", "cell": {"name": "cell 6, site 102", "atoms_with_no_defect": "Ga72 O108", "side_Å": 12.91, "film's_density_g/cm³": 5.26}, "charge": "+1", "hydrogen_is": "a hydroxyl", "atoms_within_4_Å_of_the_defect_or_described_below,_by_their_numbers_in_this_cell,_xyz_in_Å": "H 180: 0.00 0.00 0.00; O 147: 0.25 -0.89 0.32; O 153: -0.28 0.86 -1.68; Ga 5: 2.40 -0.76 -0.06; Ga 18: -0.88 -2.29 -0.66; O 129: -0.08 2.25 1.19; O 168: 2.34 1.06 -0.10; Ga 39: -0.58 -1.23 2.24; Ga 62: 0.69 -0.48 -2.63; Ga 15: -2.23 0.76 -1.52; O 84: 0.54 0.23 2.75; O 155: -2.41 -1.15 -1.22; O 115: -1.81 -2.15 1.07; Ga 6: 1.79 2.21 1.21; O 174: 2.19 -1.25 -1.83; O 96: -3.04 0.83 0.24; O 102: -0.24 -2.05 -2.43; Ga 10: -0.96 1.48 2.74; Ga 48: 0.18 2.63 -2.18; O 133: 2.55 -1.73 1.47; O 91: -1.94 -0.16 2.98; Ga 11: -3.44 -1.02 0.42; O 117: 0.52 -3.66 -0.42", "about_this_form": ["A wider search in r²SCAN has since found a lower form at this site and charge."], "atoms": [{"line": "O 1s of atom 147", "is": "a hydroxyl's O", "neighbours_(and_how_many_O_each_metal_has)": "Ga at 2.05 Å (6 O), Ga at 2.12 Å (5 O), Ga at 2.19 Å (5 O); H at 0.979 Å", "from_the_defect_Å": 0.98, "in_the_perfect_film": "Ga at 1.84 Å (4 O), Ga at 1.88 Å (5 O), Ga at 1.95 Å (6 O)", "moved_from_there_Å": 0.28, "initial-state_shift_in_r²SCAN_eV": 0.8, "of_which_the_change_from_the_perfect_film_eV": 1.14, "shift_with_the_hole_eV": {"r²SCAN": 1.17, "LAK": 1.29, "HSE06": 1.16}}, {"line": "Ga 2p of atom 5", "is": "the most changed metal within 4 Å", "neighbours": "O at 1.82, 1.82, 1.85, 2.10 and 2.19 Å; nearest metal Ga at 2.94 Å", "from_the_defect_Å": 2.52, "in_the_perfect_film": "O at 1.83, 1.84, 1.85 and 1.87 Å; nearest metal Ga at 3.09 Å", "moved_from_there_Å": 0.64, "initial-state_shift_in_r²SCAN_eV": 0.09, "of_which_the_change_from_the_perfect_film_eV": 0.24, "shift_with_the_hole_eV": {"r²SCAN": 0.11, "LAK": 0.12, "HSE06": 0.13}}], "other_atoms_within_4_Å": {"columns": "the atom (and its neighbours), its distance from the defect in Å, its initial-state shift in r²SCAN, and the change in that from the perfect film, in eV", "rows": ["O 153 (Ga3) 1.91 0.46 0.26", "Ga 18 (6 O) 2.54 -0.29 0.12", "O 129 (Ga3) 2.55 0.36 0.15", "O 168 (Ga3) 2.57 0.17 0.08", "Ga 39 (5 O) 2.62 0.24 0.22", "Ga 62 (4 O, was 5 O) 2.76 0.34 0.18", "Ga 15 (5 O) 2.80 -0.24 -0.04", "O 84 (Ga3) 2.81 -0.31 0.07", "O 155 (Ga4) 2.93 -0.23 -0.03", "O 115 (Ga4) 3.01 0.52 0.04", "Ga 6 (4 O) 3.09 0.19 0.07", "O 174 (Ga3) 3.12 -0.11 0.00", "O 96 (Ga3) 3.16 0.23 -0.02", "O 102 (Ga3) 3.19 -0.15 0.30", "Ga 10 (5 O) 3.26 -0.03 0.01", "Ga 48 (4 O) 3.42 -0.24 0.06", "O 133 (Ga3) 3.42 -0.08 -0.12", "O 91 (Ga3) 3.56 -0.17 -0.01", "Ga 11 (5 O) 3.62 0.07 0.00", "O 117 (Ga4) 3.72 -0.29 -0.01"]}, "initial-state_shifts_in_r²SCAN_of_the_cell's_107_O_other_than_a_hydroxyl's": {"mean_change_from_the_perfect_film_of_the_12_within_4_Å_eV": 0.06, "greatest_eV": {"here": 1.03, "at_the_same_sites_in_the_perfect_film": 1.18}, "number_over_+0.8_eV": {"here": 2, "at_the_same_sites_in_the_perfect_film": 2}}, "rough_addition_to_the_shifts_beside_the_defect_if_it_were_alone,_with_no_background_or_free_carriers,_as_a_point_charge_in_the_film's_calculated_static_permittivity_eV": 0.23, "mean_seconds_for_one_hole_on_16_vCPUs,_with_the_last_two_starting_from_r²SCAN's_orbitals": {"the start in PBEsol": 494, "r²SCAN": 564, "LAK": 591, "HSE06": 3874}, "run_times": ["r²SCAN ground state, with core levels and field gradients, in VASP, 2 runs (180 to 181 atoms): 647 to 697 s each on 16 vCPUs (AMD EPYC).", "single points with a core hole in r²SCAN, then LAK, then HSE06, in VASP, 2 runs (181 atoms): 2,694 to 8,360 s each on 16 vCPUs (AMD EPYC, Intel Xeon).", "LAK ground state, with core levels and field gradients, in VASP (181 atoms): 592 s on 16 vCPUs (Intel Xeon).", "HSE06 ground state, with core levels and field gradients, in VASP (181 atoms): 2,686 s on 16 vCPUs (AMD EPYC)."]}